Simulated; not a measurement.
{"formula": "IrAs2", "space_group": "P2_1/c", "property": "relaxed structure and ground state", "method": {"name": "BEEF-vdW", "program": "VASP 6.6.1", "in_general": "The crystal is relaxed with density functional theory in VASP, a plane-wave PAW code, using BEEF-vdW, a nonlocal van der Waals functional that was trained on molecules, solids and surfaces, with spin. DFT starts from a learned potential's guess (PET-MAD or PET-OMat) where that lies near the starting structure, and from the starting structure too where the guess goes far. A few collinear magnetic orders are tried wherever a moment survives, and the relaxation keeps the starting symmetry unless such an order lowers it. All this is at 0 K, for perfectly ordered crystals, without zero-point energy, spin–orbit coupling or a Hubbard U. VASP gives the energies, forces and stresses, and our own optimiser moves the atoms and the cell, with the stress corrected for the finite cutoff."}, "values": {"volume_Å3_per_atom": 18.31, "density_g_per_cm3": 10.34, "formation_energy_eV_per_atom": -0.393, "band_gap_eV": 0.78, "least_direct_gap_eV": 0.82, "magnetic_order": "none"}, "structure": {"cell": {"a": 6.163, "b": 6.177, "c": 6.269, "beta": 112.95}, "sites": [["Ir", "4e", 0.2275, 0.0005, 0.2084], ["As", "4e", 0.1619, 0.129, 0.8163], ["As", "4e", 0.3457, 0.6262, 0.1259]], "relaxed_in": "BEEF-vdW", "starting_structure": "a measured one from the Crystallography Open Database", "before_relaxation": {"space_group": "P2_1/c", "cell": {"a": 6.055, "b": 6.072, "c": 6.159, "beta": 113.2}, "sites": [["Ir", "4e", 0.218, 0, 0.207], ["As", "4e", 0.162, 0.134, 0.818], ["As", "4e", 0.349, 0.625, 0.13]]}}, "measured": ["Measured at an unlisted temperature: a = 6.055 Å, b = 6.072 Å, c = 6.159 Å and β = 113.20° (Acta Chemica Scandinavica, 1971; COD 9009907). The relaxed volume is 5.6% larger. In the measured cell, the relaxed fractional coordinates put every atom within 0.06 Å of its measured place. One Ir atom's nearest Ir in the measured crystal lies at 2.86 Å, and in the relaxed one those two lie 3.00 Å apart. Either the calculation or the measurement may be at fault, since published coordinates are often much less sure than the cell."], "notes_on_the_results": {"notes": ["Relaxed IrAs₂: space group P2_1/c, 12 atoms in the primitive cell, 18.31 Å³ per atom, 10.34 g/cm³", "Neighbours: Ir has 6 As at 2.46 to 2.55 Å and 1 Ir at 3.00 Å [IrAs₆ octahedron, angles 81 to 105°]. As1 has 3 Ir (2 at 2.46 and 1 at 2.48 Å) and 1 As at 2.50 Å. As2 has 1 As at 2.50 Å and 3 Ir (2 at 2.54 and 1 at 2.55 Å).", "Formation energy: −0.393 eV per atom, from fcc Ir (space group Fm-3m) and grey As (space group R-3m).", "Magnetism: no moments survive from a start with parallel spins.", "Band gap (BEEF-vdW): 0.78 eV, indirect, from the zone-boundary point k = (0.5, 0, 0) to the zone-boundary point k = (0.5, 0.5, −0.5). The least direct gap is 0.82 eV, at a point near k = (0.42, 0.48, −0.54). Here k is in the reciprocal axes of the conventional cell."]}, "run_times": {"this_calculation": ["VASP, BEEF-vdW single point, 3 runs (12 atoms): from 72 s (3×3×3 k-mesh, spin-polarised, light settings) to 2.8 min (128 k-points) on 16 vCPUs, summing to 5.8 min.", "The learned potential PET-OMat, finite-difference Hessian to precondition DFT's relaxation (12 atoms): 10 s on 4 vCPUs (AMD EPYC).", "VASP, BEEF-vdW relaxation (12 atoms, 48 k-points, 3 steps): 3.9 min on 16 vCPUs (Intel Xeon).", "VASP, BEEF-vdW single point with band energies (12 atoms, 96 k-points, bands at 408 k-points): 11 min on 16 vCPUs (Intel Xeon).", "Together these used 5.4 vCPU-hours."]}}